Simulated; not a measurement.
{"formula": "Be2TeSe", "space_group": "I-42d", "property": "band gap", "method": {"name": "HSE06, without phonons or spin–orbit coupling, but for the values that name the coupling", "program": "dft", "known_error": "In our tests on 150 semiconductors to which it gave 1 to 4 eV, HSE06 missed the measured gap by 0.3 eV on average, and was up to about 1 eV too narrow in ionic ones."}, "notes": ["The change that spin–orbit coupling makes to the gap is from HSE06 made self-consistent with it.", "In our tests on 16 gaps under 4 eV, HSE06 with the coupling was 0.2 eV narrower than measured on average, and it can be 1 eV narrower in an ionic crystal."], "structure": {"cell": {"a": 5.413, "c": 10.812}, "sites": [["Be", "8d", 0.2778, 0.25, 0.125], ["Te", "4a", 0, 0, 0], ["Se", "4b", 0, 0, 0.5]], "relaxed_in": "r²SCAN", "starting_structure": "a calculated one from the Alexandria database"}, "values": {"band_gap_eV": 2.95, "gap_type": "direct", "valence_top_at": "Γ", "conduction_bottom_at": "Γ", "least_direct_gap_eV": 2.95, "band_gap_with_spin_orbit_eV": 2.74, "least_direct_gap_with_spin_orbit_eV": 2.74}, "ground_state": {"method": "r²SCAN", "program": "dft", "energy_above_hull_meV_per_atom": 28, "band_gap_eV": 2.62, "band_gap_with_spin_orbit_eV": 2.43, "magnetic_order": "none"}, "run_times": {"this_property": ["HSE06 single point with band energies (8 atoms, 75 k-points, bands at 1 k-point): 24 s on 16 vCPUs (AMD EPYC).", "HSE06 single point (8 atoms, 3×3×3 k-mesh): 10 s on 16 vCPUs (Intel Xeon).", "HSE06+SOC single point (8 atoms, 3×3×3 k-mesh): 42 s on 16 vCPUs (AMD EPYC).", "Together these used 20 vCPU-minutes."]}}